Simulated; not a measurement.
{"formula": "Y2OCl3", "space_group": "C2/m", "property": "effective masses", "method": {"name": "r²SCAN+rVV10 without spin–orbit coupling or phonons, as the bare bands' conductivity masses, averaged over each edge's carriers at 300 K", "program": "The DFT code and BoltzTraP2 26.3.1", "known_error": "We have no test on bands as narrow as its holes', whose masses depend strongly on the functional, and whose real carriers often hop as small polarons, while in our tests the electrons' masses of 12 semiconductors were 8% off HSE06's."}, "notes": ["A carrier's mass is the harmonic mean over directions.", "The distance to the next band is the least at one k-point, among the states within 0.1 eV of the edge.", "A density-of-states mass gives the effective density of states at 300 K, and can lie under the conductivity mass where a band isn't parabolic.", "Coordinates of k are in the reciprocal axes of the conventional cell.", "The remaining notes are on the crystal's structure and ground state.", "The gap of a halide in r²SCAN+rVV10 is typically 25 to 35% too narrow, by our tests."], "caution": "The crystal's structure or ground state is in some doubt; see the notes after the results.", "structure": {"cell": {"a": 15.127, "b": 3.875, "c": 10.095, "beta": 118.39}, "sites": [["Y", "4i", 0.0862, 0, 0.4501], ["Y", "4i", 0.3665, 0, 0.2111], ["O", "4i", 0.0841, 0, 0.6725], ["Cl", "4i", 0.1615, 0, 0.0145], ["Cl", "4i", 0.2693, 0, 0.3848], ["Cl", "4i", 0.449, 0, 0.7686]], "relaxed_in": "r²SCAN+rVV10", "starting_structure": "a calculated one from the Alexandria database"}, "values": {"electron_mass_mₑ": 2.9, "electron_masses_by_direction_mₑ": {"along b": 2.0, "at 2° from a": 2.1, "at 2° from the normal to the ab plane": 15}, "electron_density_of_states_mass_mₑ": 4.1, "effective_density_of_conduction_states_at_300_K_per_cm3": 2.1e+20, "conduction_bottom_at": "zone-boundary point k = (0, 0, 0.5)", "distance_to_the_next_conduction_band_eV": 0.38, "hole_mass_mₑ": 23, "hole_masses_by_direction_mₑ": {"at 4° from [10−1]": 17, "along b": 22, "at 20° from the normal to the ab plane": 43}, "hole_density_of_states_mass_mₑ": 20, "effective_density_of_valence_states_at_300_K_per_cm3": 2.2e+21, "valence_top_at": "zone-boundary point k = (0, 0, 0.5)", "distance_to_the_next_valence_band_eV": "over 3"}, "ground_state": {"method": "r²SCAN+rVV10", "program": "dft", "energy_above_hull_meV_per_atom": 0, "magnetic_order": "none"}, "notes_on_the_results": {"notes": ["Holes, whose edge lies at the zone-boundary point k = (0, 0, 0.5): 16.9 mₑ at 4° from [10−1], 21.9 along b and 42.9 at 20° from the normal to the ab plane, with a harmonic mean of 23.4. Their density-of-states mass, with all bands and valleys, is 19.6 mₑ. At the edge's own wavevector, the next band lies 4.08 eV lower. Among the states within 0.1 eV of the edge, that vertical distance falls to about 3.95 eV.", "The remaining notes are on the crystal's structure and ground state.", "The crystal's strongest bonds, judged by their lengths, formed layers before its relaxation, and now form a three-dimensional network."]}, "run_times": {"this_property": ["r²SCAN+rVV10 single point with band energies, 5 runs (12 atoms, 48 k-points): from 5 s (bands at 64 k-points) to 14 s (bands at 320 k-points) on 16 vCPUs, summing to 40 s.", "BoltzTraP2, band interpolation and Boltzmann transport (12 atoms, 3 bands, 449 irreducible k-points): 4 s on 4 vCPUs (Intel Xeon).", "Together these used 11 vCPU-minutes."]}}